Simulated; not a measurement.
{"title": "SiCl₂ leaving (*Si)₂SiCl₂, on Si₀.₅Ge₀.₅(100)-(2×1), with one Cl on each dimer atom (after 1 Cl₂), at site 6", "sort": "desorption of a product", "process": "chemical etching, by neutral molecules or atoms in a vacuum, with no ions, light or solvent", "equation": "(*Si)₂SiCl₂ → the surface without it + SiCl₂(g)", "notation": "A star marks an atom that is bound to the rest of the solid, a dot a dangling bond, and (g) one molecule or atom in the gas.", "surface": "Si₀.₅Ge₀.₅(100)-(2×1), with one Cl on each dimer atom. The surface had already been through (*GeCl)(*Si)₂SiCl + Cl₂(g) → (*Si)₂SiCl₂ + *GeCl₂. Each earlier step gave the lowest such product that a search found, whatever its barrier.", "series": [{"series": "A surface atom desorbs with its end groups (the atom's end groups: Cl₂; the atom's bonds to the solid: 2; the earlier steps: 1 × Cl₂; what leaves with it: Cl₂)", "what_changes": "the surface and its site", "here": "Si₀.₅Ge₀.₅(100)-(2×1), with one Cl on each dimer atom; site 6; (*Si)₂SiCl₂"}, {"series": "A surface atom desorbs with its end groups (the surface: Si₀.₅Ge₀.₅(100)-(2×1), with one X on each dimer atom; the site: atom 55, (*Si)₂SiX₂; the atom's end groups: X₂; the atom's bonds to the solid: 2; the earlier steps: 1 × X₂; what leaves with it: X₂)", "what_changes": "the halogen X", "here": "Cl"}], "method": {"slab": "The slab was cut from the bulk crystal, with 7 atomic layers and an H-capped back. The lowest 2 layers and their H are held. For this record DFT relaxed all but the 32 held atoms of the slab's 82 (Ge₂₈Si₂₈H₁₆Cl₁₀), in a periodic cell of 11.07 by 11.07 Å at 90° (1.22 nm²) that is 25 Å high. The cell's sides and the held atoms' places were set beforehand, with our DFT code, another plane-wave PAW code.", "dft": "Plane-wave PAW DFT in VASP 6.6.1, with a cutoff of 500 eV, a 2×2 mesh of k-points shifted from Γ by 0.5 and 0.5 of a step, Gaussian smearing of 0.01 eV and a dipole correction. Each gas is one molecule in a box, at the same cutoff. The PAW datasets are VASP's Cl_h, Ge_GW, H_GW and Si, whose projectors are applied in real space on slabs. Structures were converged on r²SCAN+rVV10's own forces, to 0.03 eV/Å unless a doubt says otherwise, by our optimiser, in which a learned potential only chooses the next point. Each energy is then a single point from a fresh start, with its total moment held at a whole number. Where a closed shell on a slab had orbitals that polarise easily, or a narrow gap, a start with opposed moments was tried too, and a triplet if that won, if the gap was narrow or, in r²SCAN+rVV10, if one atom had filled and empty levels close together. A molecule with a small gap was tried at other total moments. Other methods began from r²SCAN+rVV10's moments, and on a slab kept an open shell's total. The lowest state is given, and that search can miss a lower one. The values in HSE06-D3(BJ), rev-vdW-DF2 and RPBE are such single points on r²SCAN+rVV10's structures, and not those methods' own minima or saddles. RPBE has no dispersion term, so can put a state that dispersion binds, as it does a large adsorbed molecule, far too high. Short launches in RPBE start each run, seed its spins, and print the charges of r²SCAN+rVV10's orbitals, which they then hold still. Their energies and forces, of which VASP can warn, aren't used. HSE06's exact exchange is on VASP's coarser grid (PRECFOCK = Fast), which by an estimate puts about 1% of such cases off by 0.02 to 0.05 eV, or over 10% of a small value.", "search": "Paths were searched with the potential PET-MAD (PET-MAD-S 1.6, learned from r²SCAN without spin), with D3(BJ) added. From 2 choices of reacting atoms it relaxed 240 poses with the bonds half made, tried to climb from 48 of them to saddles, and drove the bonds from 78 other starts, and found 0 paths. The choices were of these sorts: directly; with its two neighbours drawn together. A path, or another reaction altogether, may exist. Beside those counts, a second search from 40 new starts, with another learned potential, offered DFT no further path. The lowest product was also sought by a second search, from new starts.", "zero_point_terms": "They are harmonic, from the vibrations of 11 atoms at and around the reacting bonds, with all the others held. DFT's are from central differences of 0.03 Å, which soften the turning of an X–H, so that a free H₂'s or HF's reads up to about 200i cm⁻¹. "}, "known_errors": ["Against seven measured activation energies of eliminations from silanes, halodisilanes and germanes in the gas, r²SCAN+rVV10 with zero-point terms was off by 0.18 eV on average (8%), and missed our mark on the changes between like reactions (0.28 eV off, or about 100% of their mean size). On those molecules ωB97M-V (7%) and CCSD(T) (5%) met our marks. Taking SiF₂, SiCl₂, GeCl₂ or GeBr₂ out of a whole dimer on a perfect (100) terrace needed about twice the energy that their measured desorption temperatures imply (2.1 eV or 93% more, for an assumed prefactor of 10¹⁴ per second), which missed our mark, so a real face probably loses them by another route. These checks, and any counts of repeated searches, are from calculations in our DFT code, another code. The quickest 26 of 28 steps that were searched afresh in both codes had the same sort of outcome, though in one a search found only a part of the path. Their r²SCAN+rVV10 barriers and other energies differed by a mean 0.018 eV (under 2%), and by at most 0.05 eV but for two reaction energies (0.13 and 0.28 eV), whose searches probably found different products. The other 2 weren't compared.", "In a random 44 steps with a whole barrier, a harder search from another seed moved that by a mean 0.04 eV (3%), and lowered no highest saddle by over 0.05 eV, but in two it found only a barrier 0.3 or 0.5 eV (5 or 48%) higher. Of eight with a partial or stray path, it lowered one by 1.05 eV (75% of those barriers' mean). Of 11 with no barrier, it gave a saddle in one. ", "Energies are electronic ones, extrapolated to no smearing, with no zero-point, thermal or entropy terms and no spin–orbit coupling. They hold for this slab and coverage, and the slab's size wasn't varied for this case.", "A surface that earlier steps prepared may not be in its lowest form. "], "doubts": ["The alloy is one random arrangement, with each layer half Ge and every dimer Si–Ge, whereas Ge gathers at a real face.", "Some of these results are doubtful; see the notes after them."], "reacting_bonds": {"mechanism_searched": "The reacting Si atom and its Cl₂ are drawn away from every atom that holds them.", "where_the_product's_search_began": "directly", "bonds_to_break": ["Si55–Si47", "Si55–Si48"]}, "outcome": "No path for this step was found, so the barrier is unknown. The search ended thus: “The search with the potential found no path.” The product is the lowest that a separate search with the potential found, relaxed by DFT.", "values": [{"quantity": "barrier", "definition": "No path was found.", "eV": null}, {"quantity": "reaction energy", "definition": "The energy of the products apart less that of the surface before the step. It's negative where the step releases energy. The surface after is the lowest of 2 relaxed forms.", "eV": {"r²SCAN+rVV10": 2.03, "HSE06-D3(BJ)": 2.22, "rev-vdW-DF2": 1.64, "RPBE": 0.16}, "agreement": "The slab's 3 methods with dispersion agree on the sign, and span 0.58 eV, or 29% of r²SCAN+rVV10's value. RPBE, without dispersion, has the same sign as r²SCAN+rVV10.", "zero_point_term_to_add_eV": {"r²SCAN+rVV10": -0.1}}], "states": {"about": "All of these are r²SCAN+rVV10's, unless a key names another method. An atom's number is its place in the cell, and a bonded neighbour is any atom within about 1.3 times the sum of the covalent radii, which at a saddle can be a mere contact. Energies count from the surface before the step, with any arriving gas far away. A slab's gap and edges are those of the whole thin slab at its k-points, surface states and underside included, so they aren't the material's own. Those points omit Γ, so they can overstate even the slab's gap, and serve only to compare states. Where a molecule has no bound empty level, its LUMO is a state of its box. The dipole is the whole cell's, and is positive where its positive end is on top. Bader's charges are left out where their basins were doubtful, and on a slab with covalent bonds between like atoms, where their signs can mislead. Hirshfeld's are on another scale, and are usually several times smaller. ", "in_order": [{"state": "the surface before the step", "is": "a minimum", "energy_eV": 0.0, "lengths_Å": {"Si55–Si47": 2.33, "Si55–Si48": 2.33}, "bonded_neighbours_Å": {"Si47": "Si55 2.33, Ge38 2.38, Ge50 2.41, Ge39 2.41", "Si48": "Si55 2.33, Si35 2.35, Si40 2.35, Ge56 2.41", "Si55": "Cl79 2.04, Cl81 2.06, Si48 2.33, Si47 2.33"}, "hirshfeld_charges_e": {"Si47": -0.01, "Si48": -0.02, "Si55": 0.17}, "gap_eV": {"r²SCAN+rVV10": 1.42, "HSE06-D3(BJ)": 1.84}, "band_edges_from_the_vacuum_eV": {"r²SCAN+rVV10": {"highest_filled": -6.28, "lowest_empty": -4.85}, "HSE06-D3(BJ)": {"highest_filled": -6.56, "lowest_empty": -4.72}}, "dipole_e_Å": -0.9}, {"state": "the surface after the step", "is": "a minimum", "bonded_neighbours_Å": {"Si47": "Ge38 2.40, Ge39 2.41, Ge50 2.56", "Si48": "Si35 2.37, Si40 2.40, Ge56 2.54"}, "hirshfeld_charges_e": {"Si47": 0.04, "Si48": 0.03}, "gap_eV": {"r²SCAN+rVV10": 0.78, "HSE06-D3(BJ)": 1.14}, "band_edges_from_the_vacuum_eV": {"r²SCAN+rVV10": {"highest_filled": -6.37, "lowest_empty": -5.58}, "HSE06-D3(BJ)": {"highest_filled": -6.64, "lowest_empty": -5.51}}, "dipole_e_Å": -0.91}, {"state": "the leaving gas", "is": "a molecule of SiCl₂", "bonded_neighbours_Å": {"Si55": "Cl81 2.08, Cl79 2.08"}, "hirshfeld_charges_e": {"Si55": 0.26}, "homo_lumo_gap_eV": {"r²SCAN+rVV10": 3.3, "HSE06-D3(BJ)": 4.12}}]}, "structures": {"about": "Positions in Å of the reacting groups and the atoms that hold them, with the vacuum along +z. The minima and saddles are r²SCAN+rVV10's. The slab is periodic in its plane, so two bonded atoms may be printed a cell apart.", "the surface before the step": "Si35 13.79 11.05 12.41; Ge38 11.18 8.31 12.48; Ge39 8.32 11.04 12.62; Si40 11.06 13.89 12.50; Si47 9.77 9.61 13.90; Si48 12.47 12.46 13.73; Ge50 8.84 7.77 15.14; Si55 11.11 11.12 15.07; Ge56 14.27 13.32 15.08; Cl79 9.88 12.26 16.24; Cl81 12.36 10.27 16.46", "the surface after the step": "Si35 13.75 11.01 12.39; Ge38 11.09 8.40 12.39; Ge39 8.36 11.07 12.60; Si40 11.09 13.80 12.55; Si47 10.09 9.99 13.88; Si48 12.16 12.06 13.81; Ge50 9.00 8.02 15.09; Ge56 14.09 13.07 15.12"}, "notes_on_the_results": {"doubts": ["The layer is crowded, with a Cl of the reacting atom 2.99 Å from another atom's, and the energies include that strain or its relief."]}, "run_times": ["search for the lowest product with the learned potential PET-MAD and D3(BJ), 2 runs (82 atoms): 75 to 205 s each on 16 vCPUs (AMD EPYC, Intel Xeon).", "r²SCAN+rVV10 relaxation in VASP, with the learned potential PET-MAD choosing the steps (80 atoms): 689 s on 16 vCPUs (AMD EPYC).", "r²SCAN+rVV10 single point in VASP, after a rough start in RPBE, 6 runs (79 to 82 atoms): 295 to 1,084 s each on 32 vCPUs (AMD EPYC).", "r²SCAN+rVV10 relaxation of a molecule in VASP, with the learned potential PET-MAD choosing the steps, 2 runs (2 to 3 atoms): 60 to 92 s each on 8 vCPUs (AMD EPYC, Intel Xeon).", "r²SCAN+rVV10 single point of a molecule in VASP, after a rough start in RPBE, 2 runs (2 to 3 atoms): 130 to 163 s each on 8 vCPUs (AMD EPYC, Intel Xeon).", "r²SCAN+rVV10 relaxation in VASP, with the learned potential PET-MAD choosing the steps, 5 runs (79 to 82 atoms): 251 to 642 s each on 32 vCPUs (AMD EPYC, Intel Xeon).", "relaxations with the learned potential PET-MAD and D3(BJ) (82 atoms): 173 s on 8 vCPUs (AMD EPYC).", "search for the step's paths with the learned potential PET-MAD and D3(BJ), 2 runs (82 atoms): 1,650 to 4,364 s each on 16 vCPUs (AMD EPYC).", "starts for a second search with the learned potential PET-MAD and D3(BJ), 2 runs (82 atoms): 226 to 338 s each on 8 vCPUs (AMD EPYC, Intel Xeon).", "searches for saddles and their ends with a learned potential, and not DFT, 2 runs (82 atoms): 44 to 60 s each on one shared H100.", "first guesses at the step's saddles with the learned potential PET-MAD and D3(BJ) (82 atoms): 243 s on 16 vCPUs (AMD EPYC).", "relaxations with a learned potential, and not DFT (79 atoms): 8 s on one shared H100.", "checks of the proposed structures with the learned potential PET-MAD and D3(BJ) (82 atoms): 25 s on 8 vCPUs (AMD EPYC).", "rev-vdW-DF2 single point of a molecule in VASP, after a rough start in RPBE (3 atoms): 129 s on 8 vCPUs (Intel Xeon).", "RPBE single point of a molecule in VASP, after a rough start in RPBE (3 atoms): 72 s on 8 vCPUs (Intel Xeon).", "HSE06-D3(BJ) single point of a molecule in VASP, after a rough start in RPBE (3 atoms): 34 s on 8 vCPUs (Intel Xeon).", "rev-vdW-DF2 single point in VASP, after a rough start in RPBE, 2 runs (79 to 82 atoms): 294 to 751 s each on 16 vCPUs (AMD EPYC).", "RPBE single point in VASP, after a rough start in RPBE, 2 runs (79 to 82 atoms): 195 to 458 s each on 16 vCPUs (AMD EPYC, Intel Xeon).", "HSE06-D3(BJ) single point in VASP, after a rough start in RPBE, 2 runs (79 to 82 atoms): 716 to 3,523 s each on 32 vCPUs (AMD EPYC).", "r²SCAN+rVV10 force constants by finite differences in VASP, 2 runs (79 to 82 atoms): 4,420 to 6,166 s each on 32 vCPUs (Intel Xeon).", "r²SCAN+rVV10 force constants by finite differences in VASP (3 atoms): 640 s on 8 vCPUs (Intel Xeon)."]}